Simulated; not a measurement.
{"material": "amorphous Ca₀.₈Nb₀.₂O₁.₁₁N₀.₁₂ on 4H-SiC", "family": "amorphous insulators on GaN and silicon carbide", "design": {"channel": "4H-SiC", "host": "Ca", "guest": "Nb", "share": 0.2, "nitrogen": 0.1}, "what": "band alignment of amorphous Ca₀.₈Nb₀.₂O₁.₁₁N₀.₁₂ on 4H-SiC(0001)", "method": "The line-up is the mean of 10 stacks in r²SCAN, and the insulator's edges are the median of 6 vibrating cells in dielectric-dependent PBE0. All were quenched with the learned potential PET-MAD. The channel's edges are HSE06's, with spin–orbit coupling. The code is our DFT code, but for the channel's lattice and spin–orbit shift and the permittivity, which are VASP's. The interfaces are abrupt, with no interlayer. A stack has a gap if r²SCAN gives it over 0.3 eV at its one k-point. The others are averaged in, and the barriers are unsound if they are the majority. The optical permittivity is from r²SCAN in VASP.", "check_against_measurements": {"summary": "Barriers for holes were compared with 18 photoemission values from three groups, mostly of simple oxides on GaN. A change of insulator within one group's values was 0.63 eV off, against 1.03 eV for predicting no change, but among the metal oxides alone it was hardly better than predicting no change. Barriers for electrons failed the same check (1.6 eV off, no better than no change), and oxynitrides, the interface's own dipole and the other properties are unchecked.", "properties": {"barrier for holes": {"bar": "missed, with an error in a change of 0.63 eV, where 0.5 was allowed and predicting no change gives 1.03", "least_change_taken_as_resolved": "0.65 eV"}}, "failed": {"barrier for electrons": "an error in a change of 1.63 eV, against a bar of 0.50 and 1.60 for predicting no change"}}, "known_limit": "Against 12 measured cases on GaN and SiC, ten of this method's conduction edges were within about 0.8 eV, as often high as low. MgO's was about 3 eV too low, and that of an oxide of Al and Ti 1.5 eV too high. So a change in the barrier for electrons between insulators was no better than predicting none.", "caveats": ["By our own rule, a cell is partly crystallised if its cations' strongest Bragg peak is over half a perfect crystal's. Glassy ones have 0.15 to 0.4 of it, and some lie between.", "The hybrid's gaps of these glasses can miss those of real films by about 2 eV either way. Silica's is 9.9 eV against a measured 8.9 (Afanas'ev and Stesmans, 2000), and MgO's barriers on GaN are 2.3 eV for holes and 0.1 for electrons, against a measured 1.2 and 2.8 (Supardan and colleagues, 2019)."], "percent_of_stacks_with_a_gap": 60.0, "channel_gap_ev": 3.137, "values": {"electron_barrier_ev": -0.614, "hole_barrier_ev": 2.392, "insulator_gap_ev": 4.915}, "standard_errors_of_sampling": {"electron_barrier_ev": 0.192, "hole_barrier_ev": 0.189, "insulator_gap_ev": 0.067}, "partly_crystallised_but_counted_with_the_rest": {"stacks": "0 of 10", "cells_of_the_glass": "0 of 6"}, "definitions": "The barrier for holes is the channel's valence edge less the insulator's, and that for electrons is the insulator's conduction edge less the channel's. By our own rule, the glass's valence edge passes over one filled level for every 20 anions, which in oxides usually puts it 0.2 to 0.7 eV under the highest, and with nitrogen can put it further. Its conduction edge passes over up to as many empty levels that are spread over fewer than ten atoms.", "run_times": ["r²SCAN and HSE06 on the channel's crystal in our DFT code (8 atoms): 8 s on 16 vCPUs (Intel Xeon).", "melt, quench and vibrations of the glass with PET-MAD, 6 runs (112 atoms): 1,343 to 2,165 s each on 4 vCPUs (AMD EPYC, Intel Xeon).", "r²SCAN relaxation of the glass in our DFT code, 6 runs (112 atoms): 249 to 1,914 s each on 16 vCPUs (AMD EPYC, Intel Xeon).", "levels of the glass in our DFT code, once with HSE06 and twice with dielectric-dependent PBE0, 6 runs (112 atoms): 320 to 601 s each on 16 vCPUs (AMD EPYC, Intel Xeon).", "melt and quench of the insulator on the channel with PET-MAD, 10 runs (280 atoms): 1,275 to 2,240 s each on 16 vCPUs (AMD EPYC).", "r²SCAN relaxation of the stack in our DFT code, 10 runs (376 atoms): 302 to 714 s each on 16 vCPUs (AMD EPYC, Intel Xeon)."]}